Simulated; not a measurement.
{"property": "the formation energy and dipole of a step, from a vicinal face", "crystal": "fcc Co", "terrace": "(100)", "step": "the step along [010]", "vicinal_face": "(701)", "PBEsol_sizes_ang": {"terraces' width": 12.12, "step's period": 3.46, "step's height": 1.73}, "series": ["The step along [010] on fcc Co(100), by the terraces' width", "The step along [010] between (100) terraces, on the (701) faces of fcc crystals, by the crystal"], "method": "Plane-wave PAW DFT in VASP 6.6.1, in r²SCAN+rVV10, PBEsol, RPBE and LDA, with the dataset Co (made for PBE), a cutoff of 400 eV and 0.3 eV of first-order Methfessel–Paxton smearing, from which the energies are extrapolated to none. In rVV10, b is 11.95. PBEsol relaxed the atoms, keeping their symmetry, until no force passed 0.009 eV/Å, with rough real-space projectors and 20 k-points in the whole zone. Each method's energy is a single point on that structure, stretched to the method's own bulk lattice, on 100 k-points in PBEsol and as dense a mesh in the others. Each slab's energy includes a small correction for the truncation of its Ewald sum. The runs began ferromagnetic, with collinear spins. There is no spin–orbit, zero-point or thermal term. No reconstruction was tried, though some real faces and edges have one.", "definitions": "A vicinal face is a regular staircase of terraces and steps, each one layer high. The step's energy is the face's energy less that of its terraces, for each period or length of step, so it includes the steps' interaction at this spacing. The terraces' part is read from a straight line through the energies of relaxed flat slabs of 5 to 15 layers, whose single points have 2048 k-points, at as many Co atoms for the area projected on the terrace. That fit, and the mean that gives the terrace's work function, weight the thicker slabs more. The dipole is the fall in the work function from the flat terrace's, times the face's area for each period of step and the vacuum's permittivity, and is positive with its positive end outward. Each slab was cut from the bulk crystal with a centre of inversion, so that its two faces are alike, and no atom is held. Lengths are in Å, and atoms are listed from the outermost in. Neighbours are those within 2.94 Å as cut. An atom's move and the mean change in its distances to them are from the slab as cut. Its d centre is the mean energy of its filled d states, relative to the Fermi level. Its moment is that within its PAW sphere.", "known_errors": "This method missed our check against 13 measured step energies, some of which are free energies at high temperature. r²SCAN+rVV10's median error was 17% (PBEsol 11%, LDA 14%, RPBE 41%), within our mark of 20%, but only 61% of clearly different pairs came in the right order, where we asked for 80%. Its eight values on Cu, Ag, Pt and Pb were all within 20%, and two on TiN(100) within 31%. On Nb(110) it was five times the measured value, whose surface probably held oxygen. Its dipoles were 28% under the measured one on Cu(111), and 76% under on Pt(111). In PBEsol tests, steps' energies on Cu(111), Cu(100), Ru(0001), Mo(110) and Ir(111) stayed within ±1.5% in slabs 16 to 24 Å thick. Al's were up to 17% higher at 18 Å than at 24 Å with a denser k-mesh and wider smearing, and their dipoles were up to 3.5 times as large, or of the other sign. From 24 to 36 Å, four of Al's then stayed within ±3%, though their dipoles still moved by 10 to 28%. One on Ir(110) varied by ±9% from 18 to 30 Å, one on Pb(100) by ±10% from 18 to 24 Å, and one on Pb(111) by ±13% from 18 to 36 Å. On wide terraces of Cu and Ag, a k-mesh 1.7 times as dense each way moved them by 1 to 3%. Relaxing in each method moved those on Cu, Ru, Mo and TiN(100) by at most 0.5%. None of 13 steps found a lower structure when shaken in a cell twice as long. For cobalt, r²SCAN+rVV10 may be unreliable. Unlike PBEsol, RPBE and the LDA, it puts the fcc crystal below the hcp one in our runs, and its energies of steps on fcc Co(100) are 53 to 71% above PBEsol's.", "step_energy_meV_per_period": {"r²SCAN+rVV10": 640, "PBEsol": 406, "RPBE": 365, "LDA": 415}, "step_energy_meV_per_ang": {"r²SCAN+rVV10": 182.7, "PBEsol": 117.4, "RPBE": 102.9, "LDA": 121.0}, "agreement": "The methods agree on its sign, and their range is 60% of their mean.", "changes_in_PBEsol's_energy_per_period_in_numerical_checks": {"a slab about 13 Å thick in place of 18": "+3 meV (1%)", "a k-mesh about 1.25 times as coarse each way": "+4 meV (1%)", "the two flat slabs of the nearest thicknesses in place of the line through all": "+2 meV (0%)"}, "vicinal_face's_surface_energy_J_per_m2": {"r²SCAN+rVV10": 2.983, "PBEsol": 3.063, "RPBE": 2.299, "LDA": 3.352}, "vicinal_face's_work_function_eV": {"r²SCAN+rVV10": 4.36, "RPBE": 4.26, "LDA": 4.96}, "step_dipole_debye_per_period": {"r²SCAN+rVV10": 0.101, "RPBE": 0.118, "LDA": 0.16}, "left_out": "That work function and the dipole aren't given in PBEsol, where the runs met their tolerance on the energy before the densities had settled enough for those.", "in_PBEsol": {"missing_neighbours_per_period_beyond_the_terraces'": 2.0, "estimate_from_the_terrace's_energy_and_square_roots_of_neighbour_counts_meV_per_period": 614, "fall_in_the_step's_energy_by_relaxation_meV_per_period": 63, "slab": {"face": "(701)", "atoms": {"Co": 73}, "thickness_in_the_terrace's_layers": 10.4, "cell_ang": [[3.462, 0.0, 0.0], [0.0, 12.241, 0.0], [0.0, 0.0, 29.6]], "upper_face's_atoms_that_lack_neighbours": ["Co at 0.00 0.43 23.49; 6 neighbours; moved by +0.00 -0.06 -0.13; bonds -3.0%; d centre -2.08 eV; 1.90 μB", "Co at 1.73 11.02 23.28; 8 neighbours; moved by +0.00 +0.00 -0.09; bonds -1.6%; d centre -2.06 eV; 1.76 μB", "Co at 0.00 9.29 23.07; 8 neighbours; moved by +0.00 -0.01 -0.06; bonds -0.9%; d centre -2.06 eV; 1.80 μB", "Co at 1.73 7.60 22.83; 8 neighbours; moved by +0.00 +0.01 -0.05; bonds -1.0%; d centre -2.08 eV; 1.81 μB", "Co at 0.00 5.87 22.59; 8 neighbours; moved by +0.00 +0.00 -0.04; bonds -0.8%; d centre -2.06 eV; 1.81 μB", "Co at 1.73 4.15 22.36; 8 neighbours; moved by +0.00 -0.01 -0.03; bonds -0.9%; d centre -2.08 eV; 1.82 μB", "Co at 0.00 2.43 22.17; 9 neighbours; moved by +0.00 -0.02 +0.02; bonds -0.4%; d centre -2.09 eV; 1.75 μB", "Co at 1.73 0.75 21.92; 11 neighbours; moved by +0.00 +0.02 +0.02; bonds -0.8%; d centre -2.33 eV; 1.65 μB"]}}, "terrace's_surface_energy_J_per_m2": {"r²SCAN+rVV10": 2.775, "PBEsol": 2.939, "RPBE": 2.19, "LDA": 3.225}, "terrace's_work_function_eV": {"r²SCAN+rVV10": 4.45, "PBEsol": 4.78, "RPBE": 4.36, "LDA": 5.1}, "bulk_lattices_ang": {"r²SCAN+rVV10": {"a": 3.503}, "PBEsol": {"a": 3.462}, "RPBE": {"a": 3.552}, "LDA": {"a": 3.426}}, "bulk_moments_muB": {"r²SCAN+rVV10": 1.88, "PBEsol": 1.62, "RPBE": 1.7, "LDA": 1.53}, "run_times": ["r²SCAN+rVV10 fit of a bulk lattice, in VASP (1 atoms): 258 s on 16 vCPUs (AMD EPYC).", "PBEsol fit of a bulk lattice, in VASP (1 atoms): 46 s on 16 vCPUs (Intel Xeon).", "RPBE fit of a bulk lattice, in VASP (1 atoms): 104 s on 16 vCPUs (AMD EPYC).", "LDA fit of a bulk lattice, in VASP (1 atoms): 99 s on 16 vCPUs (AMD EPYC).", "PBEsol relaxation of a slab, in VASP, which ended unfinished, 2 runs (73 atoms): 7,412 to 7,444 s each on 32 vCPUs (AMD EPYC).", "PBEsol relaxation of a slab, in VASP, 2 runs (53 to 73 atoms): 3,822 to 4,062 s each on 32 vCPUs (AMD EPYC).", "r²SCAN+rVV10 single point of a slab, in VASP (73 atoms): 44,877 s on 32 vCPUs (AMD EPYC).", "PBEsol relaxation of a slab, in VASP, 11 runs (5 to 15 atoms): 171 to 1,875 s each on 16 vCPUs (AMD EPYC, Intel Xeon).", "r²SCAN+rVV10 single point of a slab, in VASP, 12 runs (5 to 15 atoms): 587 to 11,012 s each on 16 vCPUs (AMD EPYC, Intel Xeon).", "PBEsol single point of a slab, in VASP, 3 runs (53 to 73 atoms): 5,787 to 15,888 s each on 32 vCPUs (AMD EPYC, Intel Xeon).", "PBEsol single point of a slab, in VASP, 14 runs (5 to 15 atoms): 265 to 3,512 s each on 16 vCPUs (AMD EPYC, Intel Xeon).", "RPBE single point of a slab, in VASP (73 atoms): 15,085 s on 32 vCPUs (AMD EPYC).", "RPBE single point of a slab, in VASP, 11 runs (5 to 15 atoms): 239 to 3,030 s each on 16 vCPUs (AMD EPYC, Intel Xeon).", "LDA single point of a slab, in VASP (73 atoms): 14,125 s on 32 vCPUs (AMD EPYC).", "LDA single point of a slab, in VASP, 12 runs (5 to 15 atoms): 192 to 3,329 s each on 16 vCPUs (AMD EPYC, Intel Xeon)."]}